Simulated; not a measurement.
{"formula": "AgZr2(PO4)3", "space_group": "R-3c", "property": "refractive index and optical absorption", "method": {"name": "r²SCAN by independent particles, moved to HSE06's gap, without excitons, local fields, phonons or spin–orbit coupling", "program": "dft", "known_error": "In our tests on 54 crystals with direct gaps over 1.2 eV, it missed the refractive index measured below the gap by 3% on average, while Abbe numbers were about a quarter too high, and absorption near the edge was often only half the measured."}, "notes": ["The remaining notes are on the crystal's structure and ground state.", "r²SCAN puts Cu's and Ag's filled d levels too high, so such a compound's gap is typically 0.8 to 1.5 eV too narrow, and can close."], "caution": "Some of these results are doubtful; see the notes after them.", "values": {"refractive_index_at_long_wavelengths": 1.69, "electronic_permittivity": 2.85, "refractive_index_at_589_nm": 1.71, "refractive_index_at_589_nm_by_polarisation": {"across c": 1.7, "along c": 1.73}, "birefringence_at_long_wavelengths": 0.029, "birefringence_at_589_nm": 0.031, "abbe_number": 49, "onset_of_direct_absorption_at_1_per_μm_eV": 5.95, "onset_above_band_gap_eV": 0.13, "onset_of_direct_absorption_at_10_per_μm_eV": 6.67, "direct_absorption_at_589_nm_per_μm": 0, "efficiency_of_an_ideal_solar_cell_0.5_μm_thick_by_direct_absorption_percent": 0.0}, "structure": {"cell": {"a": 8.877, "c": 22.802}, "sites": [["Ag", "6b", 0, 0, 0], ["Zr", "12c", 0, 0, 0.1449], ["P", "18e", 0.2896, 0, 0.25], ["O", "36f", 0.0156, 0.1992, 0.1951], ["O", "36f", 0.0248, 0.1957, 0.9127]], "relaxed_in": "r²SCAN", "starting_structure": "a calculated one from the Materials Cloud three-dimensional crystals database, as copied in the data set Massive Atomic Diversity"}, "ground_state": {"method": "r²SCAN", "program": "dft", "energy_above_hull_meV_per_atom": 0, "magnetic_order": "none"}, "notes_on_the_results": {"notes": ["Every transition is moved up by 1.39 eV, which makes the least direct gap 5.81 eV, as in HSE06. That is also its band gap.", "The transition across r²SCAN's least direct gap, at Γ, is forbidden or nearly so: its Kane energy 2|p|²/m is under 0.01 eV. The first transition at that point whose mean Kane energy is 1 eV or more lies 1.05 eV higher.", "The polarisations' onsets lie close together: their spread, from where one reaches 1 per μm to where all do, is 0.03 eV.", "Up to 13 eV, the mean ε₂, smoothed, has peaks of 3.4 at 7.7 eV and 2.4 at 9.3 eV.", "Spin–orbit coupling, which is left out, narrows the band gap by 0.07 eV, and may move the onsets by as much.", "The onsets share the error of HSE06's gap. In our tests on crystals other than halides to which it gave 4 to 6 eV, HSE06 missed 14 measured band gaps by 0.4 eV on average, nearly always too narrow, and 28 edges of absorption by as much, either way."]}, "run_times": {"this_property": ["HSE06 single point (36 atoms, 16 k-points): 23 s on 16 vCPUs (AMD EPYC).", "r²SCAN single point with independent-particle optics, 2 runs (36 atoms, 50 k-points): 37 s (1 k-point for the optics, 83 empty bands) and 13 min (130 empty bands) on 4 vCPUs (AMD EPYC).", "Together these used 59 vCPU-minutes."]}}